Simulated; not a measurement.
{"formula": "Ti4GaC2Bi", "space_group": "P-6m2", "property": "electric field gradients and quadrupole couplings", "method": {"name": "r²SCAN", "program": "dft", "known_error": "In our tests on 74 crystals, 83 quadrupole couplings of various elements lay typically 10% from the measured ones, and within 25% four times in five, though small ones can be far off."}, "notes": ["The gradients are for atoms at rest. Vzz is the tensor's principal value of largest size. A coupling is the size of eQVzz/h, for the isotope's tabulated quadrupole moment Q (Stone, IAEA, INDC(NDS)-0833, 2021, and for Bi arXiv:2503.19488). A site's number counts its element's sites in the structure's order. The gradients are calculated with harder PAW data than usual, which can change the gradients at elements other than Bi by about a tenth.", "Spin–orbit coupling is left out, which can move the gradients at and beside Bi. In our tests it moved some heavy elements' by next to nothing, and Bi's in Bi₂Se₃ by over half."], "caution": "Some of these results are doubtful; see the notes after them.", "values": {"sites": {"Ti1": {"Vzz_1e21_V_per_m2": 3.0, "asymmetry": 0.0, "isotope": "49Ti", "quadrupole_coupling_size_MHz": 17.9, "highest_NQR_line_MHz": 3.84}, "Ti2": {"Vzz_1e21_V_per_m2": 1.69, "asymmetry": 0.0, "isotope": "49Ti", "quadrupole_coupling_size_MHz": 10.1, "highest_NQR_line_MHz": 2.16}, "Ga": {"Vzz_1e21_V_per_m2": -16.8, "asymmetry": 0.0, "isotope": "69Ga", "quadrupole_coupling_size_MHz": 69.6, "highest_NQR_line_MHz": 34.8}, "C": {"Vzz_1e21_V_per_m2": 0.22, "asymmetry": 0.0}, "Bi": {"Vzz_1e21_V_per_m2": -58.1, "asymmetry": 0.0, "Vzz_axis": "along c", "isotope": "209Bi", "quadrupole_coupling_size_MHz": 593, "highest_NQR_line_MHz": 98.8}}}, "structure": {"cell": {"a": 3.179, "c": 13.48}, "sites": [["Ti", "2g", 0, 0, 0.3235], ["Ti", "2h", "1/3", "2/3", 0.1603], ["Ga", "1a", 0, 0, 0], ["C", "2i", "2/3", "1/3", 0.2433], ["Bi", "1d", "1/3", "2/3", 0.5]], "relaxed_in": "r²SCAN", "starting_structure": "a calculated one from the Open Quantum Materials Database"}, "ground_state": {"method": "r²SCAN", "program": "dft", "energy_above_hull_meV_per_atom": 66, "magnetic_order": "none"}, "notes_on_the_results": {"notes": ["By Löwdin's projections, Bi's p orbital along the axis of Vzz holds 1.40 electrons, and the two across it 1.07 each on average. These counts move charge from anions to cations, so they compare only between sites with like neighbours, and to about 0.03 electron. In our tests such counts followed large changes of a gradient, but not always those of about 10%.", "At Ti1, Ti2, Ga and C, a coarser mesh of k-points may change the gradient by up to a quarter, or by 0.04 × 10²¹ V/m² where it is small."]}, "run_times": {"this_property": ["r²SCAN single point with electric field gradients (8 atoms, 4,056 k-points, 800 eV cutoff): 34 s on 16 vCPUs (AMD EPYC).", "r²SCAN single point with electric field gradients (8 atoms, 2,000 k-points, 800 eV cutoff): 81 s on 4 vCPUs (AMD EPYC).", "r²SCAN single point (8 atoms, 1,024 k-points): 31 s on 4 vCPUs (AMD EPYC).", "Together these used 17 vCPU-minutes."]}}